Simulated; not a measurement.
{"series": "Ions by the loss of Br from InBrIₙ, in the gas", "what_changes": "the number of I ligands, n", "about": "These values are gathered from the members' own records, and the series may have further members that aren't given here. A pair of members is compared in the methods that have both. The methods disagree on it if two put it in opposite orders, each by more than any stated margin, and it's otherwise too close to tell if one is within that margin. Signs are counted likewise. A percentage is null where the mean size is within the margin. Agreement between methods doesn't show that they're right.", "quantities": [{"quantity": "the threshold at 0 K of dissociative attachment, with the electron on what is lost, in eV", "methods_and_checks": ["A threshold is the least energy that an electron has to bring for the parts at rest, with no barrier or resonance calculated, and a negative one means that the step gives out energy. Single points in PySCF, in a triple-zeta basis with diffuse functions (quadruple zeta for CCSD(T)), on ωB97X-D3(BJ) structures, with a shared spin–orbit shift and, unless the value is vertical, zero-point energy. A member may never have been made. Each ion has the lowest form that any start reached. Other isomers weren't searched for, and may lie lower. Thresholds of attachment aren't checked against measurements."], "members": [{"member": "e⁻ + InBr → In + Br⁻", "ωB97M-V": 0.54, "PBE0-D3(BJ)": 0.6, "r²SCAN-D4": 0.61, "B2GP-PLYP-D3(BJ)": 0.68, "CCSD(T)": 0.56}, {"member": "e⁻ + InBrI → InI + Br⁻", "ωB97M-V": -1.74, "PBE0-D3(BJ)": -1.62, "r²SCAN-D4": -1.56, "B2GP-PLYP-D3(BJ)": -1.74, "CCSD(T)": -1.79}], "agreement": {"margin": 0.05, "all methods": {"on_each_member's_sign": {"agree": 2, "disagree": 0}, "on_each_pair's_order": {"agree": 1, "disagree": 0}}, "PBE0-D3(BJ) against ωB97M-V": {"on_each_member's_sign": {"agree": 2, "disagree": 0}, "on_each_pair's_order": {"agree": 1, "disagree": 0}, "mean_difference": 0.09, "mean_absolute_difference_as_percent_of_the_mean_size": 7.9, "mean_absolute_difference_in_changes_between_members_as_percent_of_their_mean_size": 2.6}, "r²SCAN-D4 against ωB97M-V": {"on_each_member's_sign": {"agree": 2, "disagree": 0}, "on_each_pair's_order": {"agree": 1, "disagree": 0}, "mean_difference": 0.125, "mean_absolute_difference_as_percent_of_the_mean_size": 11.0, "mean_absolute_difference_in_changes_between_members_as_percent_of_their_mean_size": 4.8}, "B2GP-PLYP-D3(BJ) against ωB97M-V": {"on_each_member's_sign": {"agree": 2, "disagree": 0}, "on_each_pair's_order": {"agree": 1, "disagree": 0}, "mean_difference": 0.07, "mean_absolute_difference_as_percent_of_the_mean_size": 6.1, "mean_absolute_difference_in_changes_between_members_as_percent_of_their_mean_size": 6.1}, "CCSD(T) against ωB97M-V": {"on_each_member's_sign": {"agree": 2, "disagree": 0}, "on_each_pair's_order": {"agree": 1, "disagree": 0}, "mean_difference": -0.015, "mean_absolute_difference_as_percent_of_the_mean_size": 3.1, "mean_absolute_difference_in_changes_between_members_as_percent_of_their_mean_size": 3.1}}}, {"quantity": "the threshold at 0 K of dissociative ionisation, in eV", "methods_and_checks": ["A threshold is the least energy that an electron has to bring for the parts at rest, with no barrier or resonance calculated, and a negative one means that the step gives out energy. Single points in PySCF, in a triple-zeta basis with diffuse functions (quadruple zeta for CCSD(T)), on ωB97X-D3(BJ) structures, with a shared spin–orbit shift and, unless the value is vertical, zero-point energy. A member may never have been made. Each ion has the lowest form that any start reached. Other isomers weren't searched for, and may lie lower. The check that follows covers only the members that are marked as within it. On 16 measured thresholds of dissociative ionisation (of halomethanes, three hydrides and three carbonyls), ωB97M-V is off by a mean of 0.25 eV (2.1%), which passes the limit of 3% that was set beforehand, as do its trends."], "members": [{"member": "e⁻ + InBr → In⁺ + Br + 2 e⁻", "ωB97M-V": 9.54, "PBE0-D3(BJ)": 9.68, "r²SCAN-D4": 9.85, "B2GP-PLYP-D3(BJ)": 9.64, "CCSD(T)": 9.57}, {"member": "e⁻ + InBrI → InI⁺ + Br + 2 e⁻", "ωB97M-V": 10.25, "PBE0-D3(BJ)": 10.35, "r²SCAN-D4": 10.48, "B2GP-PLYP-D3(BJ)": 10.24, "CCSD(T)": 10.24}], "agreement": {"margin": 0.05, "all methods": {"on_each_member's_sign": {"agree": 2, "disagree": 0}, "on_each_pair's_order": {"agree": 1, "disagree": 0}}, "PBE0-D3(BJ) against ωB97M-V": {"on_each_member's_sign": {"agree": 2, "disagree": 0}, "on_each_pair's_order": {"agree": 1, "disagree": 0}, "mean_difference": 0.12, "mean_absolute_difference_as_percent_of_the_mean_size": 1.2, "mean_absolute_difference_in_changes_between_members_as_percent_of_their_mean_size": 5.6}, "r²SCAN-D4 against ωB97M-V": {"on_each_member's_sign": {"agree": 2, "disagree": 0}, "on_each_pair's_order": {"agree": 1, "disagree": 0}, "mean_difference": 0.27, "mean_absolute_difference_as_percent_of_the_mean_size": 2.7, "mean_absolute_difference_in_changes_between_members_as_percent_of_their_mean_size": 11.3}, "B2GP-PLYP-D3(BJ) against ωB97M-V": {"on_each_member's_sign": {"agree": 2, "disagree": 0}, "on_each_pair's_order": {"agree": 1, "disagree": 0}, "mean_difference": 0.045, "mean_absolute_difference_as_percent_of_the_mean_size": 0.6, "mean_absolute_difference_in_changes_between_members_as_percent_of_their_mean_size": 15.5}, "CCSD(T) against ωB97M-V": {"on_each_member's_sign": {"agree": 2, "disagree": 0}, "on_each_pair's_order": {"agree": 1, "disagree": 0}, "mean_difference": 0.01, "mean_absolute_difference_as_percent_of_the_mean_size": 0.2, "mean_absolute_difference_in_changes_between_members_as_percent_of_their_mean_size": 5.6}}}, {"quantity": "the threshold at 0 K of dissociative attachment, with the electron on what remains, in eV", "methods_and_checks": ["A threshold is the least energy that an electron has to bring for the parts at rest, with no barrier or resonance calculated, and a negative one means that the step gives out energy. Single points in PySCF, in a triple-zeta basis with diffuse functions (quadruple zeta for CCSD(T)), on ωB97X-D3(BJ) structures, with a shared spin–orbit shift and, unless the value is vertical, zero-point energy. A member may never have been made. Each ion has the lowest form that any start reached. Other isomers weren't searched for, and may lie lower. Thresholds of attachment aren't checked against measurements."], "members": [{"member": "e⁻ + InBr → In⁻ + Br", "note": "One determinant may give only part of the spin–orbit lowering of the free In⁻, so thresholds that produce it may be too high.", "ωB97M-V": 3.54, "PBE0-D3(BJ)": 3.49, "r²SCAN-D4": 3.49, "B2GP-PLYP-D3(BJ)": 3.68, "CCSD(T)": 3.52}, {"member": "e⁻ + InBrI → InI⁻ + Br", "ωB97M-V": 0.81, "PBE0-D3(BJ)": 0.92, "r²SCAN-D4": 0.99, "B2GP-PLYP-D3(BJ)": 0.87, "CCSD(T)": 0.79}], "agreement": {"margin": 0.05, "all methods": {"on_each_member's_sign": {"agree": 2, "disagree": 0}, "on_each_pair's_order": {"agree": 1, "disagree": 0}}, "PBE0-D3(BJ) against ωB97M-V": {"on_each_member's_sign": {"agree": 2, "disagree": 0}, "on_each_pair's_order": {"agree": 1, "disagree": 0}, "mean_difference": 0.03, "mean_absolute_difference_as_percent_of_the_mean_size": 3.7, "mean_absolute_difference_in_changes_between_members_as_percent_of_their_mean_size": 5.9}, "r²SCAN-D4 against ωB97M-V": {"on_each_member's_sign": {"agree": 2, "disagree": 0}, "on_each_pair's_order": {"agree": 1, "disagree": 0}, "mean_difference": 0.065, "mean_absolute_difference_as_percent_of_the_mean_size": 5.3, "mean_absolute_difference_in_changes_between_members_as_percent_of_their_mean_size": 8.4}, "B2GP-PLYP-D3(BJ) against ωB97M-V": {"on_each_member's_sign": {"agree": 2, "disagree": 0}, "on_each_pair's_order": {"agree": 1, "disagree": 0}, "mean_difference": 0.1, "mean_absolute_difference_as_percent_of_the_mean_size": 4.6, "mean_absolute_difference_in_changes_between_members_as_percent_of_their_mean_size": 2.9}, "CCSD(T) against ωB97M-V": {"on_each_member's_sign": {"agree": 2, "disagree": 0}, "on_each_pair's_order": {"agree": 1, "disagree": 0}, "mean_difference": -0.02, "mean_absolute_difference_as_percent_of_the_mean_size": 0.9, "mean_absolute_difference_in_changes_between_members_as_percent_of_their_mean_size": 0.0}}}]}